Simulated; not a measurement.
{"formula": "GaCrF4", "space_group": "C2/c", "property": "magnetic ground state among collinear orders", "method": {"name": "r²SCAN+U (U = 1 eV on Cr)", "program": "dft", "known_error": "On oxides and halides with a U in our tests, it told rightly whether a magnet has a net moment or is an antiferromagnet in 158 of 184, missed measured ordered moments by 0.3 μB on average, and gave an order to 10 of 11 that really have none. Its competing phases and elements may have used any of our builds. Put on one zero, their energies agreed within 0.13 meV per atom in nine of ten, but about one magnetic run in fifty ended in another state."}, "notes": ["The moments are spins alone, and a site's is that within a sphere whose radius is about 0.4 of its atom's shortest bond.", "In our tests on five chlorides and bromides, the gap in r²SCAN with a U was up to 1.5 eV too narrow. We have tested no fluoride, whose gap may be several eV too narrow."], "caution": "Some of these results are doubtful; see the notes after them.", "structure": {"cell": {"a": 12.758, "b": 4.884, "c": 5.392, "beta": 106.61}, "sites": [["Ga", "4e", 0, 0.2454, 0.25], ["Cr", "4c", 0.25, 0.25, 0], ["F", "8f", 0.107, 0.1007, 0.9345], ["F", "8f", 0.2056, 0.446, 0.6756]], "relaxed_in": "r²SCAN+U (U = 1 eV on Cr)", "starting_structure": "a calculated one from the Alexandria database"}, "values": {"magnetic_order": "antiferromagnetic", "kind_of_order_is_decided_in_this_method": true, "net_moment_μB_per_formula_unit": 0.0, "site_moments_μB": {"Cr": [2.4, -2.4]}, "list_of_orders": [{"order": "spins opposed in all of the Cr–Cr pairs at 3.64 Å, none at 6.17 Å and all at 6.83 Å", "energy_meV_per_magnetic_atom": -4.1}, {"order": "the ground state's order (spins opposed in all of the Cr–Cr pairs at 3.64 Å, all at 6.17 Å and none at 6.83 Å)", "energy_meV_per_magnetic_atom": -4.0}, {"order": "spins opposed in half of the Cr–Cr pairs at 3.64 Å, none at 6.17 Å and half at 6.83 Å", "energy_meV_per_magnetic_atom": -2.1}, {"order": "spins opposed in half of the Cr–Cr pairs at 3.64 Å, all at 6.17 Å and half at 6.83 Å", "energy_meV_per_magnetic_atom": -1.9}, {"order": "parallel spins", "energy_meV_per_magnetic_atom": 0}]}, "ground_state": {"method": "r²SCAN+U", "program": "dft", "energy_above_hull_meV_per_atom": 95}, "notes_on_the_results": {"notes": ["By their coarse meshes of k-points, the list's energies can be several meV off.", "Spins are opposed in all of the Cr–Cr pairs at 3.64 Å and in none at 4.88 Å. The spins form alternating (001) layers, 2.6 Å apart. The pairs that F bridges at over 140° are Cr–F–Cr at 3.64 Å (141°), all opposed.", "This is the lowest state found from ten collinear starts. The list's distances and energies, per Cr, are from rougher runs with fewer k-points, on the structure relaxed from parallel spins. With the full k-points, and relaxed only where that promised a gain, this state lies 4.0 meV per Cr below parallel spins. Relaxing this order promised next to no gain, so its structure is the one to which the parallel start relaxed. The order that is lowest in the list has no final run to set against this one, so the pattern of the opposed spins is in doubt. The list leaves out further states, from −1.7 up."]}}